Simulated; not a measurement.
{"formula": "Sr2Ir2O7", "space_group": "Imma", "property": "orbital make-up of the electronic states", "method": {"name": "r²SCAN, with Löwdin's projections of the states", "program": "our DFT code", "known_error": "In our tests on 61 crystals, our DFT code and VASP agreed within 0.05 eV on a centre and 1 point on a share nine times in ten, but another choice of orbitals often changes a share by 10 to 60% of itself, and typically moves a centre by 0.1 eV, or by 0.3 for an early metal's d and 0.7 for a metal's p."}, "notes": ["Our DFT code projects the states on free atoms' orbitals, made orthogonal by Löwdin's method, and our own script averages over energy, so counts and shares are approximate.", "A shell's centre is the mean energy of the middle 80% of its filled states, over all its element's atoms, and its marks are the means around their 10% and 90% points. Its count includes its share of the bonds, so a formally empty shell has one too.", "What a shell has below the lowest energy that is counted, as in the 2s bands of N, O and F, is left out, so its count can be short.", "Energies are from the Fermi level, and states are counted down to −12 eV. A shell may have gaps between its marks, so its centre is a mean and needn't be a level. Weight in a distant band can pull a mark far out, and the centre too.", "Densities of states are of both spins, and are converged to about 5%, except beside narrow peaks and in dips. Those at the Fermi level are averaged over about 0.1 eV, so beside a steep edge they take in its tail.", "The rest of the states lies in shells that aren't named, such as most elements' outer s, or in no orbital, as between the atoms. Most metals' empty p shells aren't projected on, so their neighbours' counts and shares take in part of that weight.", "The empty d shell of Sr is projected on for the shares, and not for the counts.", "The d shell of Sr is wide enough to take in part of the neighbours' states, so its weight at the Fermi level can be too high.", "These states are calculated without spin–orbit coupling, which would split Ir 5d.", "The remaining notes are on the crystal's structure and ground state.", "Without a U, r²SCAN can turn an insulating oxide or halide with moments into a metal.", "The magnetic orders were compared without spin–orbit coupling, which is strong on Ir, and can change which is lowest.", "r²SCAN can give a metal moments that are too large, or that the real one lacks, and can choose the wrong order."], "caution": "The crystal's structure or ground state is in some doubt; see the notes after the results.", "values": {"filled_shells": {"Ir 5d": {"electrons_per_atom": 6.4, "centre_eV": -4.17, "lower_mark_eV": -7.2, "upper_mark_eV": -0.4}, "O 2p": {"electrons_per_atom": 5.0, "centre_eV": -3.66, "lower_mark_eV": -6.8, "upper_mark_eV": -1.2}}, "states_at_the_fermi_level_per_eV_per_atom": 0.4, "mean_states_per_eV_per_atom_in_ranges_from_the_fermi_level": {"−1.5 to 0 eV": 0.48, "−0.3 to 0 eV": 0.51, "0 to 0.3 eV": 0.2, "0 to 1.5 eV": 0.24}, "shares_at_the_fermi_level_percent": {"Ir 5d": 52, "O 2p": 43, "Sr 4d": 2, "the rest": 3}, "states_at_the_fermi_level_per_eV_per_atom_of_its_element": {"Sr 4d": 0.034, "Ir 5d": 1.14, "O 2p": 0.27}}, "structure": {"cell": {"a": 7.356, "b": 10.234, "c": 7.593}, "sites": [["Sr", "4a", 0, 0, 0], ["Sr", "4c", 0.25, 0.25, 0.25], ["Ir", "4b", 0, 0, 0.5], ["Ir", "4d", 0.25, 0.25, 0.75], ["O", "4e", 0, 0.25, 0.8521], ["O", "8h", 0, 0.0928, 0.2827], ["O", "16j", 0.2028, 0.1174, 0.569]], "relaxed_in": "r²SCAN", "starting_structure": "a guess, made by putting other elements into another crystal's structure, and relaxing or resizing it with learned potentials"}, "ground_state": {"method": "r²SCAN", "program": "our DFT code", "energy_above_hull_meV_per_atom": 0, "magnetic_order": "ferrimagnetic"}, "notes_on_the_results": {"notes": ["Within 1.5 eV of the Fermi level the density of states, per eV and atom and averaged over about 0.1 eV, is highest (0.76) at −0.45 eV. It stays above half of that from −1.13 to +0.03 eV. Within 1.5 eV of the Fermi level it is lowest (0.000) at the upper end of that range.", "The remaining notes are on the crystal's structure and ground state.", "Learned potentials relaxed some other structures of this formula and put them higher, and DFT didn't calculate them, so one may still be lower.", "By the formula's charges, its Ir has four 5d electrons, and in an octahedron spin–orbit coupling usually leaves such an ion with no moment (J = 0). So the real crystal may well have no moments on Ir, and no order of them. In our tests K₂OsBr₆ and Ba₂YIrO₆ kept their moments even with the coupling, though both are really non-magnetic (Warzanowski et al., doi:10.1103/PhysRevB.108.125120, 2023; and Hammerath et al., arXiv:1707.06027, 2017)."]}, "run_times": {"this_property": ["Our DFT code, r²SCAN single point with density of states, 2 runs (22 atoms, 7×7×7 k-mesh, 13×13×13 k-mesh for the density of states, spin-polarised): 2.7 min each on 16 vCPUs (AMD EPYC).", "Of these, the runs added for the analysis of the shells (methods run: r²SCAN) used 43 vCPU-minutes.", "Of these, the runs added for the analysis of the Fermi level (methods run: r²SCAN) used 43 vCPU-minutes.", "A calculation may also rest on runs that weren't added for it."]}}